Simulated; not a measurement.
{"formula": "Be2SnSiAs4", "space_group": "I-4", "property": "point defect", "of": {"defect": "Si on Be's site", "site": ["Be", "2a", 0, 0, 0]}, "method": {"name": "HSE06 supercell at one k-point, with the atoms held where r²SCAN left them after a search in PBEsol, and corrected for its size", "program": "VASP 6.6.1, with our DFT code for the band gap and the permittivities, and pydefect 0.10.1 for the correction"}, "notes": ["Charges from +2 to 0 were calculated, in a supercell of 48 atoms whose images lie 10.2 Å apart. There, at one mean-value k-point, away from Γ, VASP relaxed eleven defect structures with PBEsol, and then, with r²SCAN, the best at each charge that the defect held. A relaxation stops, often at its first step in the second functional, once it is predicted to gain under 4 meV more in the first or 8 meV in the second, and that gain is counted. One that runs out of steps may have up to 50 meV left. The size correction (after Kumagai and Oba) uses a static permittivity of 12.0 to 12.1 by axis. Of two sites it is on the one that is lowest at a charge of +2, by 0.08 eV in PBEsol. Its other charges were started only there, and on another site its levels may differ.", "Only the nearest neighbours are listed, so longer bonds may be left out.", "A shallow level's depth isn't the hybrid's own, since the model takes its mass and permittivity from the study in r²SCAN.", "The remaining notes are on the crystal's structure and ground state.", "With spin–orbit coupling a gap in r²SCAN is usually too narrow, so it needn't be nearer the real one than the gap without."], "caution": "Some of these results are doubtful; see the notes after them.", "structure": {"cell": {"a": 5.475, "c": 10.974}, "sites": [["Be", "2a", 0, 0, 0], ["Be", "2c", 0, 0.5, 0.25], ["Sn", "2b", 0, 0, 0.5], ["Si", "2d", 0, 0.5, 0.75], ["As", "8g", 0.2164, 0.23, 0.1322]], "relaxed_in": "r²SCAN", "starting_structure": "a calculated one from the Open Quantum Materials Database"}, "values": {"host_band_gap_eV": 1.31, "stable_charges": [2, 1, 0], "further_charges_may_be_stable": true, "transition_levels": [{"charges": "+2/+1", "above_valence_band_eV": 1.19, "below_conduction_band_eV": 0.12, "kind": "shallow donor"}, {"charges": "+1/0", "above_valence_band_eV": 1.29, "below_conduction_band_eV": 0.03, "kind": "shallow donor"}]}, "ground_state": {"method": "r²SCAN", "program": "our DFT code", "energy_above_hull_meV_per_atom": 14, "magnetic_order": "none"}, "notes_on_the_results": {"notes": ["VASP then ran HSE06 on two of the defect's structures and on the perfect cell, with the atoms held. Those are the states that were stable in r²SCAN or might become so, and the hybrid hasn't tested any other charge. The valence-band top is the perfect cell's highest level, moved by r²SCAN's step from its k-point to the true top, and the gap of 1.3 eV is HSE06's by our DFT code. These values leave out spin–orbit coupling, which narrows the ground state's gap by 0.10 eV.", "As the Fermi level rises through the gap, the defect's charge goes from +2 to +1, then 0. (+2/+1) is shallow: no deeper state of its electron was found, and a hydrogen-like model with a calculated band mass of 0.31 free-electron masses binds it by roughly 0.12 eV. (+1/0) is shallow: no deeper state of its electron was found, and a hydrogen-like model with a calculated band mass of 0.31 free-electron masses binds it by roughly 0.029 eV. No negative state was found to be stable in the gap.", "Counting from the valence-band top, the study from r²SCAN's energies, in the same gap, has (+2/+1) shallow, about 0.12 eV from the conduction-band bottom by a hydrogen-like model; (+1/0) shallow, about 0.029 eV from the conduction-band bottom by a hydrogen-like model.", "At a charge of +2, it has 4 As at 2.36 Å, where Be had 4 As at 2.26 Å.", "In HSE06 some of the charge is in a band at a charge of +1, so that state is left out.", "No run was made at a negative charge, since the search stops where PBEsol shows no level of the defect's own for more electrons, so such a state isn't ruled out.", "These further numbers aren't settled. A state at a charge of +1 isn't counted, since some of the charge is in a band. If it is counted, then by HSE06's own states, at +2 and +1, (+2/+1) lies 0.34 eV below the conduction-band bottom. The energy of so spread an electron depends on the cell. At its one k-point, the perfect crystal's lowest empty level lies 0.34 eV above the conduction-band bottom, and the electron gains up to 0.13 eV by exchange with itself.", "The remaining notes are on the crystal's structure and ground state.", "At its size, the gap in r²SCAN is typically 20 to 40% too narrow, by our tests, and can be under half the real one."], "on_the_method": {"known_error": "This sort of defect wasn't checked systematically, but donors' levels deeper than 0.1 eV were 0.3 eV from measured ones on average, and anion vacancies' 0.5 eV."}}, "run_times": {"this_property": ["Our DFT code, r²SCAN single point (8 atoms, 75 k-points): 7 s on 4 vCPUs (AMD EPYC).", "Our DFT code, HSE06 single point with band energies (8 atoms, 5×5×5 k-mesh, bands at 4 k-points): 92 s on 16 vCPUs (AMD EPYC).", "Our DFT code, r²SCAN single point with band energies (8 atoms, 128 k-points, bands at 4 k-points): 9 s on 4 vCPUs (AMD EPYC).", "Our DFT code, r²SCAN DFPT Γ-point phonons, permittivity and Born charges with their ground state (8 atoms, 128 k-points, 432-point k-mesh for the density and further k-points of its own for the field's response): 82 s on 16 vCPUs (AMD EPYC).", "pydefect, finite-size charge corrections, 9 runs: 2 to 3 s each on 4 vCPUs (Intel Xeon), summing to 19 s.", "Its runs, timed or not, include those on the perfect crystal, and the semilocal search for the defect's structures."]}}